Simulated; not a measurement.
{"reaction": "SnF2 → SnF + F", "what": "Loss of F from tin difluoride as a radical, in the gas", "about": "Each species is calculated as one uncharged molecule in vacuum, in its lowest form found, whatever its form in a real solid, liquid or vapour. Molecules are chosen to fill series, and some have never been made.", "series": ["Loss of F from MF2 as a radical, in the gas", "Loss of X from SnX2 as a radical, in the gas", "Loss of F from SnFₙ as a radical, in the gas"], "method": {"program": "The DFT code, in Gaussian basis sets, with all electrons and scalar relativity (X2C).", "structures": "Shapes, conformers and spins were searched with the learned potential OrbMol-v2. The lowest few of each spin were then relaxed in PBE0-D3(BJ), which also gave the harmonic vibrations. That used x2c-TZVPPall on C and H, and the energies' basis on other atoms.", "energies": "Single points on those structures, each with a search for lower electronic states, in x2c-TZVPPall (quadruple zeta from K on) with added diffuse functions, and with no counterpoise correction. Open shells are unrestricted, and so is a singlet where that lowers it. Each species has the spin that is lowest in ωB97M-V, which is the main method. ωB97M(2) is a double hybrid.", "CCSD(T)": "On restricted Hartree–Fock orbitals, in x2c-TZVPPall, plus MP2's change on going to x2c-QZVPPall with added diffuse functions. Hf to Hg instead have cc-pwCVTZ-PP and cc-pwCVQZ-PP, with core potentials. The valence is correlated, with any shells just under it, and the rest is frozen. It isn't extrapolated to a complete basis.", "thermal_terms": "An ideal gas at 1 bar, of rigid rotors with PBE0-D3(BJ)'s unscaled harmonic vibrations. The entropy of modes under about 100 cm⁻¹ is damped by Grimme's formula. Only one conformer counts, so entropies and free energies of floppy molecules are rough. All the methods share these terms, and the spin–orbit shift.", "charges_and_bond_orders": "Intrinsic charges and spin populations come from the DFT code's own form of intrinsic atomic orbitals, and bond orders are Wiberg–Mayer indices in similar orbitals.", "spin_orbit_coupling": "Its shift is that of self-consistent two-component PBE0, in a triple-zeta basis with spin–orbit core potentials on heavy atoms. A light degenerate radical has its first-order lowering instead, and a free F, Cl or Br atom has its hydride's shift plus that lowering (an atom's from the DFT code's built-in PBE atom)."}, "check_against_measurements": "On 36 measured main-group bond enthalpies (nearly all to H, halogens or alkyls, and none of them to Ga or In), ωB97M-V is off by a mean of 10 kJ/mol (3.1%), and passes the marks that were set beforehand. Its changes between like molecules are 18% off, and 40 of the 40 clear ones have the right sign. The other methods' mean errors are PBE0-D3(BJ) 4.7% on 39, r²SCAN-D4 5.4% on 39, ωB97M(2) 3.3%, CCSD(T) 3.3% on 38. Cases that the two ωB97M functionals were probably fitted to don't count for those.", "check_of_the_search": "Of 139 random reactions that were searched again, with 2.5 times the effort and other random starts, 0 of 263 species and 2 of 32 saddles came out over 4 kJ/mol lower. The largest fall in a barrier was 41 kJ/mol (13%). The reaction enthalpies moved by a mean of 0.1 kJ/mol (0.04%). That leaves out 1 whose repeat hadn't ended.", "doubts": ["SnF has a degenerate ground state, whose spin–orbit lowering (about 13 kJ/mol to first order) is treated only roughly, and may be missed in part or wholly. Every method shares that error."], "products_less_reactants": {"enthalpy_at_298_K_kJ_per_mol": {"ωB97M-V": 505.4, "PBE0-D3(BJ)": 494.5, "r²SCAN-D4": 509.6, "ωB97M(2)": 507.8, "CCSD(T)": 503.4}, "agreement": "The 5 values agree on its sign. They span 15 kJ/mol, or 3% of ωB97M-V's.", "its_parts_kJ_per_mol": {"ωB97M-V electronic energy": 525.7, "spin–orbit shift": -18.8, "PBE0-D3(BJ) zero-point energy": -4.8, "heating to 298 K": 3.4}, "PBE0-D3(BJ)_entropy_at_298_K_J_per_mol_K": 118, "ωB97M-V_Gibbs_energy_at_1_bar_kJ_per_mol": {"298 K": 470, "500 K": 446, "700 K": 422}, "D3(BJ)_dispersion's_part_of_PBE0's_value_kJ_per_mol": 1.5}, "the_broken_bond_in_PBE0-D3(BJ)": {"ligand": "F", "distances_Å": {"Sn–F": 1.934}, "bond_order": 0.67, "relaxed_force_constant_N_per_m": 339, "ligand's_intrinsic_charge_e": -0.61, "ligand's_Bader_charge_e": -0.74, "electronic_energy_to_part_the_unrelaxed_fragments_kJ_per_mol": 514, "their_relaxation_afterwards_kJ_per_mol": {"the rest": 0, "the ligand": 0}}, "ceilings_on_the_rate": {"method": "A rough ceiling, as no path was searched: the equilibrium constant, times the rate at which the two products would rejoin if every collision of hard spheres 5 Å across did so, and at most kT/h. A barrier to rejoining, a change of spin or the need to line up makes the real rate lower, perhaps by powers of ten. It's the forward rate alone, in the high-pressure limit, so a small molecule at a reactor's pressure can be far slower, and a surface far faster. The rates aren't checked against measurements, and an error of 10 kJ/mol changes one 8-fold at 300 °C. The methods share their entropies, whose error can be tenfold too, and isn't in the spread.", "200 °C": {"log10_of_the_rate_per_s": {"ωB97M-V": -39.6, "PBE0-D3(BJ)": -38.4, "r²SCAN-D4": -40.1, "ωB97M(2)": -39.9, "CCSD(T)": -39.4}, "spread_across_methods_in_powers_of_ten": 1.7, "in_ωB97M-V": {"set_by": "the products' parting", "ΔH_kJ_per_mol": 506, "log10_of_the_prefactor_of_exp(−ΔH/RT)_per_s": 16.3}}, "300 °C": {"log10_of_the_rate_per_s": {"ωB97M-V": -29.9, "PBE0-D3(BJ)": -28.9, "r²SCAN-D4": -30.3, "ωB97M(2)": -30.1, "CCSD(T)": -29.7}, "spread_across_methods_in_powers_of_ten": 1.4, "in_ωB97M-V": {"set_by": "the products' parting", "ΔH_kJ_per_mol": 507, "log10_of_the_prefactor_of_exp(−ΔH/RT)_per_s": 16.3}}, "400 °C": {"log10_of_the_rate_per_s": {"ωB97M-V": -23.1, "PBE0-D3(BJ)": -22.2, "r²SCAN-D4": -23.4, "ωB97M(2)": -23.3, "CCSD(T)": -22.9}, "spread_across_methods_in_powers_of_ten": 1.2, "in_ωB97M-V": {"set_by": "the products' parting", "ΔH_kJ_per_mol": 507, "log10_of_the_prefactor_of_exp(−ΔH/RT)_per_s": 16.3}}}, "species": [{"species": "SnF2", "name": "tin difluoride", "formula": "F2Sn", "spin": "singlet", "spins_tried": ["singlet", "triplet"], "starts_relaxed": {"by the learned potential": 14, "by DFT, until clearly higher": 6}, "in_PBE0-D3(BJ)": {"bonds_to_the_centre": [{"ligand": "F", "count": 2, "distances_Å": {"Sn–F": 1.934}, "bond_order": 0.67, "relaxed_force_constant_N_per_m": 339, "ligand's_intrinsic_charge_e": -0.61}], "angles_degrees": {"F–Sn–F": [96]}, "centre's_charge_e": {"intrinsic": 1.22, "Bader": 1.49}, "dipole_moment_D": 3.7, "highest_filled_level_eV": -8.75, "orbital_gap_eV": 5.92, "zero_point_energy_kJ_per_mol": 8.3, "entropy_at_298_K_J_per_mol_K": 282, "strongest_harmonic_infrared_bands_[cm⁻¹,km/mol]": [[192, 11], [585, 126], [605, 96]], "atoms_Å": "Sn 0.000 0.000 0.000; F 1.192 0.188 -1.511; F 1.140 -1.208 0.990"}}, {"species": "SnF", "name": "tin monofluoride", "formula": "FSn", "spin": "doublet", "⟨S²⟩_in_ωB97M-V": 0.753, "spins_tried": ["doublet", "quartet"], "starts_relaxed": {"by the learned potential": 18, "by DFT, until clearly higher": 2}, "in_PBE0-D3(BJ)": {"bonds_to_the_centre": [{"ligand": "F", "count": 1, "distances_Å": {"Sn–F": 1.949}, "bond_order": 0.71, "relaxed_force_constant_N_per_m": 323, "ligand's_intrinsic_charge_e": -0.61}], "centre's_charge_e": {"intrinsic": 0.61, "Bader": 0.75}, "centre's_intrinsic_spin_population": 0.97, "dipole_moment_D": 2.61, "highest_filled_level_eV": -4.91, "orbital_gap_eV": 1.87, "zero_point_energy_kJ_per_mol": 3.5, "entropy_at_298_K_J_per_mol_K": 242, "strongest_harmonic_infrared_bands_[cm⁻¹,km/mol]": [[578, 108]], "atoms_Å": "Sn 0.000 0.000 0.000; F -0.125 -1.931 0.229"}}, {"species": "F", "name": "fluorine atom", "formula": "F", "smiles": "[F]", "spin": "doublet", "⟨S²⟩_in_ωB97M-V": 0.752}], "run_times": ["search over shapes, conformers and spins, with the learned potential OrbMol-v2, 2 runs (2 to 3 atoms): 12 to 14 s each on 4 vCPUs (AMD EPYC).", "PBE0-D3(BJ) relaxations and vibrations, in the DFT code, 3 runs (1 to 3 atoms): 4 to 135 s each on 4 vCPUs (AMD EPYC).", "single points in four functionals, with PBE0's charges and bond orders, in the DFT code, 3 runs (1 to 3 atoms): 3 to 38 s each on 4 vCPUs (AMD EPYC).", "PBE0 single points without and with spin–orbit coupling, in the DFT code, 3 runs (2 to 3 atoms): 3 to 8 s each on 4 vCPUs (AMD EPYC).", "CCSD(T) in a triple-zeta basis, and MP2 in a quadruple-zeta one, in the DFT code, 3 runs (1 to 3 atoms): 4 to 17 s each on 4 vCPUs (AMD EPYC).", "PBE0-D3(BJ) single points of the two unrelaxed fragments, in the DFT code (2 atoms): 7 s on 4 vCPUs (AMD EPYC)."]}